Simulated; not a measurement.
{"material": "amorphous Mg₀.₇Sc₀.₃O₁.₁₅ on monolayer WSe₂", "family": "amorphous insulators on monolayer channels", "design": {"channel": "WSe2", "host": "Mg", "guest": "Sc", "share": 0.3, "nitrogen": 0}, "what": "one cell of amorphous Mg₀.₇Sc₀.₃O₁.₁₅", "formula": "Mg42Sc18O69", "method": "Quenched from the melt with the learned potential PET-MAD, which also gave the vibrations, and relaxed with its cell in r²SCAN (our DFT code). The gap with vibrations is from one snapshot, so its difference from the gap at rest is noisy. A gap is at Γ. It passes over one filled level for every 20 anions, and up to as many empty ones that are spread over fewer than ten atoms. The optical permittivity is from r²SCAN in VASP.", "check_against_measurements": {"summary": "This method failed its check, against 20 barriers for holes by photoemission on MoS₂ and WS₂ of one or more layers. A change of insulator was 1.31 eV off (root mean square), where 0.5 was allowed and predicting no change gives 1.28. The values were 1.0 eV off, and the worst, one each of TiO₂ and ZnO, 2.5 eV. Three changes of channel on silica were 0.95 eV off, against 0.57. Six conduction edges by internal photoemission were from 0.4 eV too low to 1.4 eV too high. These figures are from before hydrogen was tethered to the anions in the melt. The channel's gap, which the barrier for electrons subtracts, is unchecked, as are the density, the permittivity and the bonds.", "properties": {}}, "caveats": ["By our own rule, a cell is partly crystallised if its cations' strongest Bragg peak is over half a perfect crystal's. Glassy ones have 0.15 to 0.4 of it, and some lie between.", "The hybrid's gaps of these glasses can miss those of real films by about 2 eV either way. Silica's is 9.9 eV against a measured 8.9 (Afanas'ev and Stesmans, 2000)."], "quench_ps": 14.1, "partly_crystallised": false, "density_g_cm3": 3.171, "optical_permittivity_zz": 3.342, "gap_ev": {"r2scan": 3.73, "hse06": 4.689, "dielectric_dependent_pbe0": 5.87, "dielectric_dependent_pbe0_with_vibrations": 5.66}, "cations": {"Mg": {"anions_around": 4.595, "median_bond_angstrom": 2.019}, "Sc": {"anions_around": 5.667, "median_bond_angstrom": 2.111}}, "largest_force_left_ev_angstrom": 0.027, "structure_from_learned_potential": {"lattice_angstrom": [[11.535, 0.0, 0.0], [0.0, 11.535, 0.0], [0.0, 0.0, 11.535]], "sites_fractional": [["O", 0.7444, 0.4272, 0.7738], ["O", 0.6514, 0.2456, 0.4099], ["Mg", 0.5167, 0.311, 0.3239], ["O", 0.348, 0.8526, 0.4242], ["O", 0.4446, 0.5961, 0.0569], ["Mg", 0.5127, 0.9891, 0.9307], ["O", 0.8466, 0.5108, 0.9874], ["Sc", 0.0604, 0.7388, 0.7322], ["O", 0.3318, 0.6486, 0.8468], ["Mg", 0.1235, 0.5076, 0.2493], ["O", 0.553, 0.5486, 0.8335], ["Mg", 0.3574, 0.2003, 0.9567], ["O", 0.4369, 0.0523, 0.5816], ["Mg", 0.973, 0.2091, 0.8101], ["O", 0.0082, 0.7882, 0.8976], ["Mg", 0.4024, 0.4033, 0.5811], ["O", 0.5226, 0.1657, 0.8436], ["Mg", 0.3431, 0.4893, 0.3194], ["Mg", 0.7651, 0.7556, 0.0978], ["O", 0.052, 0.3434, 0.7394], ["Mg", 0.5979, 0.1722, 0.0862], ["Mg", 0.8385, 0.7017, 0.5788], ["Mg", 0.3277, 0.9186, 0.0716], ["Mg", 0.8061, 0.3546, 0.9256], ["O", 0.7949, 0.8568, 0.2427], ["O", 0.5267, 0.4802, 0.2488], ["Mg", 0.4195, 0.4139, 0.101], ["O", 0.0318, 0.0583, 0.7628], ["O", 0.6643, 0.0468, 0.9761], ["Mg", 0.0967, 0.5968, 0.4789], ["Mg", 0.3369, 0.816, 0.7899], ["O", 0.932, 0.9896, 0.0251], ["O", 0.2213, 0.2236, 0.0753], ["O", 0.0134, 0.1144, 0.2135], ["O", 0.4243, 0.8276, 0.1872], ["O", 0.4105, 0.3611, 0.939], ["Sc", 0.2229, 0.8321, 0.5392], ["O", 0.5654, 0.9263, 0.7668], ["Mg", 0.5722, 0.3393, 0.8618], ["Mg", 0.3294, 0.6189, 0.6696], ["Mg", 0.2072, 0.2841, 0.7157], ["Sc", 0.8879, 0.5218, 0.1649], ["O", 0.2837, 0.1578, 0.8052], ["Sc", 0.0553, 0.8443, 0.0619], ["Sc", 0.9504, 0.7487, 0.3009], ["Mg", 0.5644, 0.106, 0.4586], ["Mg", 0.1296, 0.4914, 0.7827], ["O", 0.7317, 0.6583, 0.7097], ["O", 0.3979, 0.7813, 0.6305], ["O", 0.1783, 0.6634, 0.6167], ["O", 0.7015, 0.8417, 0.5701], ["O", 0.7619, 0.1416, 0.172], ["O", 0.809, 0.1972, 0.8558], ["Sc", 0.2561, 0.7926, 0.2777], ["Mg", 0.3922, 0.4875, 0.8402], ["Sc", 0.3322, 0.1494, 0.2054], ["O", 0.7999, 0.9549, 0.7692], ["O", 0.67, 0.1207, 0.6178], ["O", 0.9785, 0.5714, 0.313], ["O", 0.1979, 0.7447, 0.107], ["Sc", 0.8749, 0.453, 0.4383], ["O", 0.5316, 0.337, 0.6727], ["Sc", 0.2644, 0.6088, 0.0298], ["O", 0.1364, 0.5162, 0.9533], ["Mg", 0.9387, 0.9437, 0.857], ["Mg", 0.0548, 0.2662, 0.2653], ["Sc", 0.4301, 0.1749, 0.6987], ["O", 0.6581, 0.3353, 0.0129], ["Mg", 0.7829, 0.2548, 0.2921], ["Sc", 0.0817, 0.1102, 0.0556], ["O", 0.4634, 0.5647, 0.5792], ["Mg", 0.4326, 0.6976, 0.4635], ["O", 0.7718, 0.4263, 0.2654], ["O", 0.6821, 0.737, 0.9401], ["O", 0.2614, 0.9812, 0.2298], ["O", 0.1931, 0.8764, 0.7232], ["O", 0.2847, 0.4473, 0.7139], ["O", 0.4699, 0.2643, 0.1689], ["O", 0.4146, 0.8497, 0.9342], ["Sc", 0.6847, 0.0846, 0.803], ["O", 0.1957, 0.1928, 0.3417], ["Mg", 0.8158, 0.1171, 0.0116], ["Mg", 0.1849, 0.0177, 0.8196], ["Mg", 0.7339, 0.5805, 0.8674], ["Mg", 0.2401, 0.3179, 0.4397], ["O", 0.3444, 0.6498, 0.3233], ["O", 0.1711, 0.9697, 0.9862], ["O", 0.0022, 0.2403, 0.9751], ["O", 0.1626, 0.9932, 0.4956], ["Mg", 0.655, 0.4577, 0.1299], ["Mg", 0.9824, 0.6163, 0.9475], ["O", 0.121, 0.7504, 0.3978], ["Mg", 0.1166, 0.0217, 0.321], ["O", 0.0297, 0.8896, 0.233], ["O", 0.6974, 0.4756, 0.5044], ["Mg", 0.3022, 0.0957, 0.4753], ["O", 0.0237, 0.4033, 0.1638], ["O", 0.1792, 0.4664, 0.401], ["O", 0.9319, 0.2954, 0.3729], ["Mg", 0.7878, 0.9849, 0.6], ["Mg", 0.0322, 0.9784, 0.6071], ["O", 0.9124, 0.0454, 0.5115], ["Mg", 0.9349, 0.2034, 0.5075], ["O", 0.8568, 0.3254, 0.5835], ["O", 0.9886, 0.5841, 0.7804], ["Sc", 0.5071, 0.6967, 0.9344], ["O", 0.9391, 0.6964, 0.1133], ["Sc", 0.5261, 0.9029, 0.5994], ["Sc", 0.6672, 0.5639, 0.3453], ["Sc", 0.695, 0.8249, 0.3869], ["Mg", 0.4815, 0.6705, 0.2144], ["Sc", 0.6202, 0.5332, 0.6628], ["Sc", 0.6881, 0.2953, 0.5784], ["O", 0.9616, 0.8192, 0.6246], ["Mg", 0.1197, 0.3616, 0.0322], ["O", 0.7066, 0.6164, 0.1731], ["O", 0.805, 0.6841, 0.4084], ["Mg", 0.881, 0.0021, 0.2025], ["Mg", 0.9089, 0.4513, 0.693], ["O", 0.9473, 0.5514, 0.5548], ["O", 0.579, 0.9471, 0.4169], ["O", 0.2665, 0.4794, 0.1573], ["Mg", 0.4432, 0.9429, 0.3122], ["O", 0.4186, 0.0701, 0.0549], ["O", 0.4282, 0.1154, 0.3508], ["O", 0.2947, 0.2421, 0.5813], ["O", 0.5704, 0.7049, 0.3651], ["O", 0.3971, 0.3702, 0.4189], ["Mg", 0.703, 0.8168, 0.7756]]}, "structure_after_r2scan": {"lattice_angstrom": [[11.52, -0.224, 0.059], [-0.224, 11.586, 0.006], [0.059, 0.006, 11.514]], "sites_fractional": [["O", 0.7399, 0.4259, 0.7685], ["O", 0.6494, 0.2505, 0.4128], ["Mg", 0.5112, 0.3063, 0.328], ["O", 0.3518, 0.8529, 0.4269], ["O", 0.4458, 0.5998, 0.0572], ["Mg", 0.5107, 0.9882, 0.9332], ["O", 0.8457, 0.51, 0.9837], ["Sc", 0.0639, 0.7384, 0.7345], ["O", 0.3367, 0.6485, 0.847], ["Mg", 0.1204, 0.5069, 0.2503], ["O", 0.5536, 0.5481, 0.8325], ["Mg", 0.3578, 0.199, 0.959], ["O", 0.4353, 0.0543, 0.5828], ["Mg", 0.9759, 0.2057, 0.8112], ["O", 0.0073, 0.7879, 0.8976], ["Mg", 0.4004, 0.4034, 0.5812], ["O", 0.5224, 0.167, 0.8425], ["Mg", 0.342, 0.4889, 0.319], ["Mg", 0.7698, 0.7515, 0.0954], ["O", 0.0509, 0.3416, 0.7349], ["Mg", 0.595, 0.1731, 0.0839], ["Mg", 0.8457, 0.6979, 0.577], ["Mg", 0.3275, 0.9162, 0.0753], ["Mg", 0.8005, 0.3568, 0.919], ["O", 0.7932, 0.8544, 0.2388], ["O", 0.5231, 0.484, 0.2491], ["Mg", 0.4148, 0.4144, 0.1019], ["O", 0.034, 0.0555, 0.7633], ["O", 0.6623, 0.0495, 0.9749], ["Mg", 0.0984, 0.5954, 0.4801], ["Mg", 0.3456, 0.8172, 0.7908], ["O", 0.9305, 0.9882, 0.0235], ["O", 0.2252, 0.2243, 0.0815], ["O", 0.0153, 0.1113, 0.2128], ["O", 0.4263, 0.83, 0.1912], ["O", 0.4088, 0.3617, 0.9398], ["Sc", 0.2236, 0.832, 0.5411], ["O", 0.5597, 0.9246, 0.7679], ["Mg", 0.5687, 0.3434, 0.861], ["Mg", 0.3311, 0.6188, 0.6702], ["Mg", 0.2059, 0.2826, 0.7196], ["Sc", 0.8871, 0.5176, 0.1616], ["O", 0.2819, 0.1585, 0.8085], ["Sc", 0.0566, 0.8435, 0.0628], ["Sc", 0.9494, 0.745, 0.3001], ["Mg", 0.5652, 0.1085, 0.4611], ["Mg", 0.1291, 0.4911, 0.7812], ["O", 0.734, 0.6593, 0.7063], ["O", 0.4002, 0.7796, 0.6299], ["O", 0.1795, 0.6609, 0.6189], ["O", 0.6952, 0.8462, 0.5729], ["O", 0.7612, 0.1406, 0.1716], ["O", 0.8121, 0.1999, 0.8563], ["Sc", 0.2578, 0.7925, 0.2804], ["Mg", 0.3905, 0.4876, 0.8417], ["Sc", 0.3317, 0.1487, 0.2074], ["O", 0.7975, 0.9594, 0.7677], ["O", 0.6703, 0.1236, 0.6186], ["O", 0.9743, 0.5687, 0.3113], ["O", 0.2, 0.748, 0.1076], ["Sc", 0.8738, 0.45, 0.4348], ["O", 0.5282, 0.3385, 0.6711], ["Sc", 0.2669, 0.6137, 0.0299], ["O", 0.1391, 0.5184, 0.9522], ["Mg", 0.9349, 0.9394, 0.8559], ["Mg", 0.0545, 0.2639, 0.2642], ["Sc", 0.4271, 0.1765, 0.6998], ["O", 0.6557, 0.3354, 0.0112], ["Mg", 0.7793, 0.2536, 0.2915], ["Sc", 0.0842, 0.1089, 0.0544], ["O", 0.4641, 0.5657, 0.5779], ["Mg", 0.4329, 0.6984, 0.4631], ["O", 0.7685, 0.4239, 0.2656], ["O", 0.6861, 0.7365, 0.9376], ["O", 0.2638, 0.9794, 0.2347], ["O", 0.201, 0.8736, 0.7276], ["O", 0.2845, 0.4467, 0.7153], ["O", 0.4698, 0.2676, 0.1687], ["O", 0.4152, 0.8455, 0.9411], ["Sc", 0.6838, 0.0867, 0.8038], ["O", 0.1948, 0.1898, 0.344], ["Mg", 0.8168, 0.1164, 0.0116], ["Mg", 0.1849, 0.0141, 0.8207], ["Mg", 0.7358, 0.5823, 0.8638], ["Mg", 0.2336, 0.3168, 0.4432], ["O", 0.3418, 0.6491, 0.3246], ["O", 0.1736, 0.9704, 0.9889], ["O", 0.0147, 0.2369, 0.9719], ["O", 0.1638, 0.9889, 0.4964], ["Mg", 0.6514, 0.4539, 0.1317], ["Mg", 0.9845, 0.6146, 0.9471], ["O", 0.1216, 0.7485, 0.3984], ["Mg", 0.1159, 0.0199, 0.3219], ["O", 0.0288, 0.8885, 0.2329], ["O", 0.6987, 0.4777, 0.5034], ["Mg", 0.302, 0.098, 0.4761], ["O", 0.0217, 0.4009, 0.162], ["O", 0.1732, 0.4625, 0.4012], ["O", 0.9298, 0.293, 0.3701], ["Mg", 0.7831, 0.9915, 0.5992], ["Mg", 0.0301, 0.9789, 0.6053], ["O", 0.9134, 0.0463, 0.5108], ["Mg", 0.9327, 0.2053, 0.5072], ["O", 0.856, 0.3269, 0.5804], ["O", 0.9901, 0.5811, 0.7802], ["Sc", 0.5107, 0.6976, 0.9321], ["O", 0.9425, 0.6938, 0.1127], ["Sc", 0.5242, 0.9066, 0.597], ["Sc", 0.6668, 0.5649, 0.3441], ["Sc", 0.6959, 0.8283, 0.387], ["Mg", 0.4799, 0.6735, 0.2157], ["Sc", 0.6189, 0.5347, 0.6597], ["Sc", 0.6867, 0.2997, 0.5822], ["O", 0.9674, 0.8172, 0.6274], ["Mg", 0.126, 0.3631, 0.035], ["O", 0.7145, 0.6112, 0.1733], ["O", 0.8067, 0.6927, 0.4093], ["Mg", 0.8801, 0.0002, 0.2], ["Mg", 0.9095, 0.4505, 0.6901], ["O", 0.9455, 0.5521, 0.5518], ["O", 0.5831, 0.9522, 0.4155], ["O", 0.2635, 0.4799, 0.1557], ["Mg", 0.4458, 0.9479, 0.3128], ["O", 0.4202, 0.071, 0.0566], ["O", 0.4312, 0.12, 0.3523], ["O", 0.292, 0.2415, 0.5838], ["O", 0.5727, 0.7049, 0.364], ["O", 0.392, 0.3709, 0.4186], ["Mg", 0.7, 0.818, 0.7645]]}, "run_times": ["r²SCAN and HSE06 on the channel in our DFT code, 2 runs (3 to 12 atoms): 24 to 45 s each on 16 vCPUs (AMD EPYC, Intel Xeon).", "melt, quench and vibrations of the glass with PET-MAD, 6 runs (129 atoms): 1,053 to 1,224 s each on 4 vCPUs (Intel Xeon).", "r²SCAN relaxation of the glass in our DFT code, 6 runs (129 atoms): 95 to 346 s each on 16 vCPUs (AMD EPYC, Intel Xeon).", "levels of the glass in our DFT code, once with HSE06 and twice with dielectric-dependent PBE0, 6 runs (129 atoms): 349 to 527 s each on 16 vCPUs (AMD EPYC).", "melt and quench of the film with PET-MAD, 16 runs (156 atoms): 1,357 to 3,594 s each on 4 vCPUs (AMD EPYC, Intel Xeon).", "relaxation of the sheet on the film with PET-MAD and D3, 16 runs (192 atoms): 542 to 952 s each on 4 vCPUs (AMD EPYC).", "r²SCAN+rVV10 relaxation of the stack in our DFT code, 16 runs (192 atoms): 79 to 324 s each on 16 vCPUs (AMD EPYC, Intel Xeon)."]}